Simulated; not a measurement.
{"series": "Sharp joins with HfSi2(001)", "what_changes": "the other conductor, and with it the match of the lattices", "about": "These values are gathered from the members' own records, and the series may have further members that aren't given here. A pair of members is compared in the methods that have both. The methods disagree on it if two put it in opposite orders, each by more than any stated margin, and it's otherwise too close to tell if one is within that margin. Signs are counted likewise. A percentage is null where the mean size is within the margin. Agreement between methods doesn't show that they're right.", "quantities": [{"quantity": "the specific resistance at 300 K, in fΩ m²", "methods_and_checks": ["Landauer transmission at zero bias between perfect leads, by plane-wave DFT, with every method on one structure. The value is 1/G − (1/G₁ + 1/G₂)/2, where G₁ and G₂ are the ballistic conductances of the two leads alone. This method missed its lab check. On sharp joins of 27 pairs of elemental metals, the main method differed from the resistances measured in cold, mostly sputtered multilayers by a factor of 1.8 on average, with 16 too high, and several off by over threefold. A magnet counted by a quarter of the sum of its two spins' resistances. Without the 4 pairs that mix most in those samples the mean factor was 1.6. Where two pairs' measurements differ by over 75%, it ordered them rightly 83% of the time. Through a layer of h-BN it was many orders of magnitude under the one measurement, whose transferred sheet may not have been in clean contact. We found no usable measurement for a conducting liner, a residue or a compound's join."], "members": [{"member": "Cu(111)", "note": "19:4 cells of Cu:HfSi2, with their closest rows 1° apart and strains of up to 1.9%. In r²SCAN, PBEsol, LAK and PBEsol+SOC: a crystal's potential in the slab strays from its bulk's by over 0.15 eV somewhere, so the slab may be too short. Other forms, in r²SCAN: 5.17 (0.03 J/m² higher).", "r²SCAN": 5.27, "PBEsol": 5.09, "LAK": 5.31, "PBEsol+SOC": 5.19}, {"member": "Mo(110)", "note": "12:3 cells of Mo:HfSi2, with their closest rows 17° apart and strains of up to 2.9%. In r²SCAN, PBEsol, LAK and PBEsol+SOC: a crystal's potential in the slab strays from its bulk's by over 0.15 eV somewhere, so the slab may be too short. Other forms, in r²SCAN: 3.06 (0.01 J/m² higher).", "r²SCAN": 3.12, "PBEsol": 3.06, "LAK": 3.12, "PBEsol+SOC": 3.16}, {"member": "Ru(0001)", "note": "17:4 cells of Ru:HfSi2, with their closest rows 11° apart and strains of up to 1.8%. In r²SCAN, PBEsol, LAK and PBEsol+SOC: a crystal's potential in the slab strays from its bulk's by over 0.15 eV somewhere, so the slab may be too short. Other forms, in r²SCAN: 3.36 (0.02 J/m² higher).", "r²SCAN": 3.44, "PBEsol": 3.34, "LAK": 3.44, "PBEsol+SOC": 3.42}], "agreement": {"margin": 0.02, "all methods": {"on_each_member's_sign": {"agree": 3, "disagree": 0}, "on_each_pair's_order": {"agree": 3, "disagree": 0}}, "PBEsol against r²SCAN": {"on_each_member's_sign": {"agree": 3, "disagree": 0}, "on_each_pair's_order": {"agree": 3, "disagree": 0}, "mean_difference": -0.113, "mean_absolute_difference_as_percent_of_the_mean_size": 2.9, "mean_absolute_difference_in_changes_between_members_as_percent_of_their_mean_size": 5.6}, "LAK against r²SCAN": {"on_each_member's_sign": {"agree": 3, "disagree": 0}, "on_each_pair's_order": {"agree": 3, "disagree": 0}, "mean_difference": 0.0133, "mean_absolute_difference_as_percent_of_the_mean_size": 0.3, "mean_absolute_difference_in_changes_between_members_as_percent_of_their_mean_size": 1.9}, "PBEsol+SOC against r²SCAN": {"on_each_member's_sign": {"agree": 3, "disagree": 0}, "on_each_pair's_order": {"agree": 3, "disagree": 0}, "mean_difference": -0.02, "mean_absolute_difference_as_percent_of_the_mean_size": 1.2, "mean_absolute_difference_in_changes_between_members_as_percent_of_their_mean_size": 5.6}}}, {"quantity": "the work of adhesion (the least, where several interfaces were parted), in J/m²", "methods_and_checks": ["Plane-wave DFT, at 0 K, with the other methods as single points. Works of adhesion missed our lab check, on 12 similar pairs, nearly all with Cu. Clean cells at 0 K differed from the measurements, most of which were made hot, by 99% of their size on average (10 too high)."], "members": [{"member": "Cu(111)", "note": "19:4 cells of Cu:HfSi2, with their closest rows 1° apart and strains of up to 1.9%.", "r²SCAN": 2.37, "PBEsol": 2.6, "RPBE": 1.78}, {"member": "Mo(110)", "note": "12:3 cells of Mo:HfSi2, with their closest rows 17° apart and strains of up to 2.9%.", "r²SCAN": 3.63, "PBEsol": 3.89, "RPBE": 3.11}, {"member": "Ru(0001)", "note": "17:4 cells of Ru:HfSi2, with their closest rows 11° apart and strains of up to 1.8%.", "r²SCAN": 3.66, "PBEsol": 3.92, "RPBE": 3.06}], "agreement": {"margin": 0.05, "all methods": {"on_each_member's_sign": {"agree": 3, "disagree": 0}, "on_each_pair's_order": {"agree": 2, "disagree": 0, "too_close_to_tell": 1}}, "PBEsol against r²SCAN": {"on_each_member's_sign": {"agree": 3, "disagree": 0}, "on_each_pair's_order": {"agree": 2, "disagree": 0, "too_close_to_tell": 1}, "mean_difference": 0.25, "mean_absolute_difference_as_percent_of_the_mean_size": 7.8, "mean_absolute_difference_in_changes_between_members_as_percent_of_their_mean_size": 2.3}, "RPBE against r²SCAN": {"on_each_member's_sign": {"agree": 3, "disagree": 0}, "on_each_pair's_order": {"agree": 2, "disagree": 0, "too_close_to_tell": 1}, "mean_difference": -0.57, "mean_absolute_difference_as_percent_of_the_mean_size": 17.7, "mean_absolute_difference_in_changes_between_members_as_percent_of_their_mean_size": 6.2}}}]}